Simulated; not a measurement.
{"formula": "Ni2TaAl", "space_group": "Fm-3m", "property": "formation and cohesive energy", "units": {"formation energy": "eV per atom", "cohesive energy": "eV per atom"}, "notes": ["These energies are for 0 K, without zero-point motion, and without spin–orbit coupling unless their method names it.", "The starting structure is a calculated one from the Materials Project, with 4 atoms in the primitive cell.", "A method without structure_from relaxed the crystal itself. Its time sums all of its runs on this crystal, with any search of magnetic orders. A method with structure_from starts from that ground state, whose runs its time leaves out, and so does one with relaxed_again_from, which then relaxes the crystal by its own method. Runs on elements and free atoms, which many crystals share, are mostly left out too. Machines differ, so like runs' times can differ severalfold. K-points are counted before symmetry."], "notes_on_several_methods": [{"methods": ["B3LYP", "HSE06", "HSE06+D3", "HSEsol", "PBE0", "r²SCAN0", "r²SCANh", "HSE06, corrected for spin–orbit coupling"], "note": "Elemental Ni's magnetic order and energy are in doubt, since its d orbitals have several states. In our tests in HSE06, a ferromagnet of lower symmetry lay 0.05 eV per atom below the cubic one that was compared."}], "calculated": {"learned potentials": [{"method": "MACE-MPA-0 (a learned potential that was trained on PBE), at its own relaxed structure and not DFT's", "program": "UPET 0.3.1; MACE 0.3.16; ASE 3.30", "values": {"formation energy": -0.444}, "vCPU_hours": 0.68, "longest_run": "The learned potentials MACE-MPA-0, PET-MAD, PET-OMat and PET-OMATPES, relaxation in each (20 atoms): 44 s on 4 vCPUs (AMD EPYC)", "time_is_shared_with": ["PET-OMATPES", "PET-OMat"]}, {"method": "PET-OMat (a learned potential that was trained on PBE), at its own relaxed structure and not DFT's", "program": "UPET 0.3.1; MACE 0.3.16; ASE 3.30", "values": {"formation energy": -0.472}, "vCPU_hours": 0.68, "longest_run": "The learned potentials MACE-MPA-0, PET-MAD, PET-OMat and PET-OMATPES, relaxation in each (20 atoms): 44 s on 4 vCPUs (AMD EPYC)", "time_is_shared_with": ["PET-OMATPES", "MACE-MPA-0"]}, {"method": "PET-OMATPES (a learned potential that was trained on r²SCAN), at its own relaxed structure and not DFT's", "program": "UPET 0.3.1; MACE 0.3.16; ASE 3.30", "values": {"formation energy": -0.472}, "vCPU_hours": 0.68, "longest_run": "The learned potentials MACE-MPA-0, PET-MAD, PET-OMat and PET-OMATPES, relaxation in each (20 atoms): 44 s on 4 vCPUs (AMD EPYC)", "time_is_shared_with": ["PET-OMat", "MACE-MPA-0"]}], "the local density approximation": [{"method": "LDA", "program": "our DFT code", "notes": ["Its PAW files were made for PBE, and in tests two programs' LDA formation energies typically differed by 0.01 eV per atom, and by 0.02 in oxides."], "values": {"formation energy": -0.491}, "vCPU_hours": 0.064, "longest_run": "Our DFT code, LDA relaxation (4 atoms, 16×16×16 k-mesh, 5 steps): 14 s on 4 vCPUs (Intel Xeon)"}], "GGAs": [{"method": "AM05", "program": "VASP 6.6.1", "values": {"formation energy": -0.474}}, {"method": "BLYP", "program": "our DFT code", "values": {"formation energy": -0.462}, "vCPU_hours": 0.052, "longest_run": "Our DFT code, BLYP single point (4 atoms, 8×8×8 k-mesh, spin-polarised, light settings): 10 s on 4 vCPUs (Intel Xeon)"}, {"method": "PBE", "program": "VASP 6.6.1", "values": {"formation energy": -0.465}}, {"method": "PBE", "program": "our DFT code", "values": {"formation energy": -0.464}, "vCPU_hours": 0.056, "longest_run": "Our DFT code, PBE single point with band energies (4 atoms, 9×9×9 k-mesh, bands at 145 k-points): 17 s on 4 vCPUs (Intel Xeon)"}, {"method": "PBEsol", "program": "our DFT code", "values": {"formation energy": -0.473}, "vCPU_hours": 0.064, "longest_run": "Our DFT code, PBEsol relaxation (4 atoms, 9×9×9 k-mesh, 5 steps): 14 s on 4 vCPUs (Intel Xeon)"}, {"method": "PBEsol", "program": "VASP 6.6.1", "values": {"formation energy": -0.475}}, {"method": "revPBE", "program": "our DFT code", "values": {"formation energy": -0.456}, "vCPU_hours": 0.059, "longest_run": "Our DFT code, revPBE relaxation (4 atoms, 9×9×9 k-mesh, 6 steps): 13 s on 4 vCPUs (Intel Xeon)"}, {"method": "RPBE", "program": "our DFT code", "values": {"formation energy": -0.452}, "vCPU_hours": 0.037, "longest_run": "Our DFT code, RPBE relaxation (4 atoms, 16×16×16 k-mesh, 4 steps): 13 s on 4 vCPUs (Intel Xeon)"}], "GGAs with dispersion forces": [{"method": "BEEF-vdW", "program": "VASP 6.6.1", "values": {"formation energy": -0.455}}, {"method": "optB86b-vdW", "program": "VASP 6.6.1", "values": {"formation energy": -0.467}}, {"method": "optB88-vdW", "program": "VASP 6.6.1", "values": {"formation energy": -0.469}}, {"method": "PBE+D3", "program": "our DFT code", "values": {"formation energy": -0.481}, "vCPU_hours": 0.053, "longest_run": "Our DFT code, PBE+D3 single point with band energies (4 atoms, 1,024 k-points, bands at 145 k-points): 18 s on 4 vCPUs (Intel Xeon)"}, {"method": "rev-vdW-DF2", "program": "VASP 6.6.1", "values": {"formation energy": -0.471}}, {"method": "revPBE+D3", "program": "our DFT code", "values": {"formation energy": -0.486}, "vCPU_hours": 0.044, "longest_run": "Our DFT code, revPBE+D3 relaxation (4 atoms, 9×9×9 k-mesh, 5 steps): 12 s on 4 vCPUs (Intel Xeon)"}, {"method": "rVV10", "program": "VASP 6.6.1", "values": {"formation energy": -0.454}}, {"method": "vdW-DF-cx", "program": "VASP 6.6.1", "values": {"formation energy": -0.468}}, {"method": "vdW-DF2", "program": "VASP 6.6.1", "values": {"formation energy": -0.45}}, {"method": "vdW-DF3-opt2", "program": "VASP 6.6.1", "values": {"formation energy": -0.473}}, {"method": "BEEF-vdW, with its ensemble's spread", "program": "VASP 6.6.1", "relaxed_again_from": "r²SCAN", "uncertainty_of_the_calculation": {"formation energy": 0.04}, "values": {"formation energy": -0.455}}], "meta-GGAs": [{"method": "LAK", "program": "VASP 6.6.1", "values": {"formation energy": -0.407}}, {"method": "MS2", "program": "VASP 6.6.1", "values": {"formation energy": -0.43}}, {"method": "OFR2", "program": "VASP 6.6.1", "notes": ["In our tests this functional took one or more elements, which it isn't run on, to energies that seem too low by over 0.1 eV per atom. A compound could do the same."], "values": {"formation energy": -0.464}}, {"method": "revTPSS", "program": "VASP 6.6.1", "notes": ["In our tests this functional took one or more elements, which it isn't run on, to energies that seem too low by over 0.1 eV per atom. A compound could do the same."], "values": {"formation energy": -0.449}}, {"method": "r²SCAN", "program": "our DFT code", "values": {"formation energy": -0.474, "cohesive energy": 5.69}, "vCPU_hours": 0.1, "longest_run": "Our DFT code, r²SCAN relaxation (4 atoms, 16×16×16 k-mesh, 5 steps): 11 s on 4 vCPUs (Intel Xeon Platinum 8375C)"}, {"method": "r²SCAN", "program": "VASP 6.6.1", "values": {"formation energy": -0.474, "cohesive energy": 5.66}}, {"method": "r²SCAN", "program": "ABINIT 10.8.3", "values": {"formation energy": -0.472}}, {"method": "r²SCAN+D3", "program": "our DFT code", "values": {"formation energy": -0.483}, "vCPU_hours": 0.082, "longest_run": "Our DFT code, r²SCAN+D3 single point with band energies (4 atoms, 1,024 k-points, bands at 145 k-points): 16 s on 4 vCPUs (Intel Xeon)"}, {"method": "r²SCAN+D4", "program": "our DFT code", "values": {"formation energy": -0.472}, "vCPU_hours": 0.1, "longest_run": "Our DFT code, r²SCAN+D4 relaxation (4 atoms, 9×9×9 k-mesh, 5 steps): 13 s on 4 vCPUs (Intel Xeon)"}, {"method": "r²SCAN+rVV10", "program": "our DFT code", "values": {"formation energy": -0.469, "cohesive energy": 5.95}, "vCPU_hours": 0.14, "longest_run": "Our DFT code, r²SCAN+rVV10 single point (8 atoms, 432 k-points, spin-polarised, light settings): 23 s on 4 vCPUs (Intel Xeon)"}, {"method": "r²SCAN-L", "program": "VASP 6.6.1", "notes": ["In our tests this functional took one or more elements, which it isn't run on, to energies that seem too low by over 0.1 eV per atom. A compound could do the same."], "values": {"formation energy": -0.449}}, {"method": "r²SCAN+rVV10, corrected for spin–orbit coupling", "program": "our DFT code", "structure_from": "r²SCAN+rVV10", "spin_orbit_shift_from": {"formation energy": "r²SCAN+rVV10+SOC in our DFT code", "cohesive energy": "r²SCAN+rVV10+SOC in our DFT code"}, "values": {"formation energy": -0.469, "cohesive energy": 5.79}, "vCPU_hours": 0.022, "longest_run": "Our DFT code, r²SCAN+rVV10+SOC single point with density of states (4 atoms, 14×14×14 k-mesh): 5 s on 16 vCPUs (AMD EPYC)"}, {"method": "r²SCAN, corrected for spin–orbit coupling", "program": "our DFT code", "structure_from": "r²SCAN", "spin_orbit_shift_from": {"formation energy": "r²SCAN+SOC in our DFT code", "cohesive energy": "r²SCAN+SOC in our DFT code"}, "values": {"formation energy": -0.474, "cohesive energy": 5.53}, "vCPU_hours": 0.02, "longest_run": "Our DFT code, r²SCAN+SOC single point with density of states (4 atoms, 14×14×14 k-mesh): 18 s on 4 vCPUs (Intel Xeon Platinum 8488C)"}], "hybrid functionals": [{"method": "B3LYP", "program": "our DFT code", "values": {"formation energy": -0.52}, "vCPU_hours": 0.75, "longest_run": "Our DFT code, B3LYP single point (4 atoms, 432 k-points, spin-polarised): 45 s on 16 vCPUs (AMD EPYC)"}, {"method": "HSE06", "program": "our DFT code", "values": {"formation energy": -0.481}, "vCPU_hours": 0.54, "longest_run": "Our DFT code, HSE06 relaxation (4 atoms, 432 k-points, 3 steps): 29 s on 16 vCPUs (AMD EPYC)", "notes_on_the_results": {"notes": ["Its formation energy is from fcc Ni (space group Fm-3m, antiferromagnetic in the lowest state that our search found in HSE06, unlike the real metal), bcc Ta (space group Im-3m) and fcc Al (space group Fm-3m)."]}}, {"method": "HSE06+D3", "program": "our DFT code", "values": {"formation energy": -0.522}, "vCPU_hours": 0.58, "longest_run": "Our DFT code, HSE06+D3 relaxation (4 atoms, 432 k-points, 4 steps): 37 s on 16 vCPUs (AMD EPYC)"}, {"method": "HSEsol", "program": "our DFT code", "values": {"formation energy": -0.512}, "vCPU_hours": 0.63, "longest_run": "Our DFT code, HSEsol relaxation (4 atoms, 432 k-points, 4 steps): 47 s on 16 vCPUs (AMD EPYC)"}, {"method": "PBE0", "program": "our DFT code", "values": {"formation energy": -0.498}, "vCPU_hours": 0.71, "longest_run": "Our DFT code, PBE0 single point (4 atoms, 432 k-points, spin-polarised): 50 s on 16 vCPUs (AMD EPYC)", "notes_on_the_results": {"notes": ["Its formation energy is from fcc Ni (space group Fm-3m, antiferromagnetic in the lowest state that our search found in PBE0, unlike the real metal), bcc Ta (space group Im-3m) and fcc Al (space group Fm-3m)."]}}, {"method": "r²SCAN0", "program": "our DFT code", "values": {"formation energy": -0.428}, "vCPU_hours": 0.76, "longest_run": "Our DFT code, r²SCAN0 single point (4 atoms, 432 k-points, spin-polarised): 53 s on 16 vCPUs (AMD EPYC)", "notes_on_the_results": {"notes": ["Its formation energy is from fcc Ni (space group Fm-3m, antiferromagnetic in the lowest state that our search found in r²SCAN0, unlike the real metal), bcc Ta (space group Im-3m) and fcc Al (space group Fm-3m)."]}}, {"method": "r²SCANh", "program": "our DFT code", "values": {"formation energy": -0.493}, "vCPU_hours": 0.75, "longest_run": "Our DFT code, r²SCANh single point (4 atoms, 432 k-points, spin-polarised): 53 s on 16 vCPUs (AMD EPYC)"}, {"method": "HSE06, corrected for spin–orbit coupling", "program": "our DFT code", "structure_from": "HSE06", "spin_orbit_shift_from": {"formation energy": "r²SCAN+SOC in our DFT code"}, "values": {"formation energy": -0.48}, "vCPU_hours": 0.022, "longest_run": "Our DFT code, r²SCAN+SOC single point with density of states (4 atoms, 14×14×14 k-mesh): 5 s on 16 vCPUs (AMD EPYC)", "notes_on_the_results": {"notes": ["Its formation energy is from fcc Ni (space group Fm-3m, antiferromagnetic in the lowest state that our search found in HSE06, unlike the real metal), bcc Ta (space group Im-3m) and fcc Al (space group Fm-3m)."]}}], "the RPA": [{"method": "RPA", "program": "VASP 6.6.1", "structure_from": "r²SCAN", "uncertainty_of_the_calculation": {"formation energy": 0.04, "cohesive energy": 0.31}, "notes": ["The RPA's orbitals, r²SCAN's and not PBEsol's, were chosen here partly because they matched measured energies and volumes slightly better, in tests that may have included this crystal."], "values": {"formation energy": -0.41, "cohesive energy": 5.36}}]}, "without_a_value": [{"methods": ["PBE+U in our DFT code"], "why": "Our set-up doesn't run it: PBE+U's Hubbard U and elements' energies were fitted to oxides, and don't hold in an alloy."}, {"methods": ["SCAN in VASP"], "why": "Our set-up doesn't run it."}, {"methods": ["AFQMC on cohesion, on r²SCAN in our DFT code"], "why": "Our set-up doesn't run it: This set-up of AFQMC has no energy for a free atom of Ni."}, {"methods": ["diffusion Monte Carlo on cohesion, on r²SCAN in our DFT code"], "why": "Our set-up doesn't run it: As it's set up here, diffusion Monte Carlo takes only an insulator without moments, and this crystal isn't one."}]}